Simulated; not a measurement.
{"fragment": "HCOOH", "formula": "CH2O2", "covered_by": "CO*, 6 in the cell, or 5.9 a nm²", "face": "Ru(0001)", "about": "Part of a network of reactions for the thermal atomic layer deposition of Ru on itself. The slab was cut from the crystal at rev-vdW-DF2's lattice (a = 2.711, c = 4.276 Å), and is 6.4 Å thick, with its lowest 50% of atoms held. In rev-vdW-DF2's tests of this slab with Cl, CO and an adatom, a finer k-mesh than the energies' moved an energy of adsorption by up to 0.01 eV (0.5%), a wider cell (where the site was the same) by 0.01 eV (0.6%), and more held layers by 0.07 eV (3.3%), where the percentages are of those energies' mean size.", "method": "Plane-wave PAW DFT in our DFT code. rev-vdW-DF2 made the structures and vibrations, from starts that learned potentials proposed, and r²SCAN+rVV10, optB88-vdW and RPBE are single points on those structures. optB88-vdW is close kin to rev-vdW-DF2, so their agreement shows little. RPBE has no dispersion, so it binds large fragments too weakly, to the slab and to each other. A star marks what is adsorbed. Energies are electronic, with no zero-point energy unless they say so. PET-MAD ran with D3 dispersion. The slab is Ru64, with its lowest 32 atoms held, in a cell of 1.02 nm² by 25 Å, with a dipole correction. Its k-mesh is 2×2 shifted for structures and 3×3 shifted for energies, which are extrapolated from a Gaussian smearing of 0.2 eV. Each energy had a search for lower electronic states. rev-vdW-DF2's also tested for a magnet, and the other methods have spin only where it found one. In a bond or a structure the slab's atoms are marked (s) and the layer's (l), and z is from the slab's highest atom under the layer alone. Atoms count as bonded within 1.22 times the sum of their covalent radii plus 0.1 Å, and hollows of different stacking aren't told apart. Wavenumbers are with the slab held still, so by the reduced mass the stretch of a bond to one of its atoms is too low, by up to about half where that atom is much the lighter. The layer is held still too, so the stretch of a heavy atom's bond to one of its light atoms can be several times too low. The layer's copies are spectators, and whatever the equation names is added to them. Every structure has that same count, which stay whole on the slab but are arranged anew, and its energy is taken against the layer alone, as its own search arranged it, which needn't be the lowest way. What is added can squeeze the spectators into the rest of a small cell, which can cost more than on a wide face at this coverage. Only a metal atom that is added, bare or in a complex, may bond to spectators, and not if one of its ligands is their like. Any other bond to one counts as another species, and so as another step. Whether such a layer would form, or last at a process's temperature, isn't tested here.", "the_layer_alone_in_rev-vdW-DF2": {"copies_by_their_bonds": {"C to 1 Ru": 6}}, "known_errors": ["Against 9 binding energies of H, O and small molecules on Ru, Rh and Ir, derived from measurements, the mean absolute error was 0.33 eV (29% of the mean size) in rev-vdW-DF2, 0.49 (43%) in r²SCAN+rVV10, 0.33 (29%) in optB88-vdW and 0.29 (25%) in RPBE. In rev-vdW-DF2, all of them were too strong. RPBE's error is mostly that of NH₃ and two alkanes, which it binds too weakly or not at all. In rev-vdW-DF2, 7 differences between them of over 0.2 eV (0.61 on average) were 25% off, and 100% had the right sign. So rev-vdW-DF2 missed our pass mark (0.2 eV and 25%, with differences under 50% off and 85% right in sign). Trends between faces are barely tested. No measured case had a halogen, a precursor or a large ligand, or was on Mo or a compound.", "That check is of clean faces. Among spectators only two values were checked, water's binding among O on Ru and CO's barrier to burning among O on Rh (with 0.44 of a layer, against the measured 0.5), and the mean absolute error was 0.18 eV (20% of the mean size) in rev-vdW-DF2, 0.33 (37%) in r²SCAN+rVV10, 0.18 (21%) in optB88-vdW and 0.27 (30%) in RPBE. These are too few for a pass.", "A lower arrangement may exist. A fragment that is no step's reactant has seldom had such a start.", "Of 161 random states and tops on covered faces, a search twice as long from another seed found one lower by over 0.1 eV for 29 (18%), by 1.12 eV at most, and only a higher one for 25. It found one for 1 of the 2 that had none.", "In 14 random cases with no spin in the narrower cells, VASP's r²SCAN+rVV10 gave the saddles' heights over their two ends within 0.008 eV of this program's on average (1.0% of their mean size), and 0.04 eV at worst."], "search": "The learned potential PET-MAD relaxed 72 starts, and then 32 changes to the lowest. Some were set aside, as it broke up (4 starts). Another learned potential relaxed the lowest again. DFT relaxed 5 of the proposed structures.", "reaction": "HCOOH(g) → HCOOH*", "its_energy_eV": {"covered": {"rev-vdW-DF2": -1.05, "r²SCAN+rVV10": -1.19, "optB88-vdW": -0.94, "RPBE": 0.37, "range": "1.56 eV, 176% of their mean size (0.25 eV without RPBE)", "signs": "differ, but only by RPBE's"}, "clean": {"rev-vdW-DF2": -0.84, "r²SCAN+rVV10": -1.02, "optB88-vdW": -0.86, "RPBE": -0.19}}, "rise_from_the_clean_face_eV": {"rev-vdW-DF2": -0.21, "r²SCAN+rVV10": -0.17, "optB88-vdW": -0.08, "RPBE": 0.55, "range": "0.76 eV, 301% of their mean size (0.13 eV without RPBE)", "signs": "differ, but only by RPBE's"}, "in_rev-vdW-DF2": {"bonded": "O to 1 Ru (×2)", "bonded_on_the_clean_face": "O to 1 Ru", "bonds_to_the_slab_Å": {"O1–Ru(s)": [2.25], "O4–Ru(s)": [2.27]}, "own_bonds_Å": {"O1–C2": 1.22, "C2–H3": 1.1, "C2–O4": 1.34, "O4–H5": 1.01}, "bader_charge_e": 0.06, "bader_charges_e": {"O1": -1.11, "C2": 1.53, "H3": 0.14, "O4": -1.14, "H5": 0.64}, "work_function_eV": {"the_layer_alone": 6.17, "with_it": 5.51}, "wavenumbers_cm-1": "90 112 153 207 270 280 678 728 918 1095 1204 1327 1636 3021 3097", "to_the_nearest_spectators_Å": ["H5–O(l) 1.87", "O1–C(l) 3.11", "O4–O(l) 3.27"], "structure_Å": "O1 0.00 0.00 2.16; C2 0.67 -0.82 2.77; H3 0.82 -0.78 3.86; O4 1.28 -1.82 2.12; H5 1.98 -2.35 2.61; Ru(s) -0.21 0.30 -0.06; Ru(s) 1.17 -2.01 -0.13; O(l) 3.55 -3.36 2.48; C(l) 1.03 2.91 1.85; O(l) -1.50 -3.49 2.53"}, "run_times": ["a search for a fragment's layers with the learned potential PET-MAD (104 atoms): 2,716 s on 16 vCPUs (AMD EPYC).", "anneals by molecular dynamics, and relaxations with a learned potential, and not DFT (76 atoms): 101 s on one shared H100.", "relaxations with a learned potential, and not DFT, 2 runs (76 to 81 atoms): 2 s each on one shared H100.", "rev-vdW-DF2 relaxation of a slab in our DFT code, 9 runs (76 to 81 atoms): 64 to 702 s each on 16 vCPUs (AMD EPYC, Intel Xeon).", "rev-vdW-DF2 single point on a slab in our DFT code, with a search for lower electronic states, 5 runs (76 to 81 atoms): 53 to 368 s each on 16 vCPUs (AMD EPYC).", "a search for a fragment's poses with the learned potential PET-MAD (69 atoms): 489 s on 16 vCPUs (AMD EPYC).", "a search for a fragment's poses among spectators with the learned potential PET-MAD (81 atoms): 344 s on 16 vCPUs (AMD EPYC).", "r²SCAN+rVV10 single point on a slab in our DFT code, with a search for lower electronic states, 2 runs (76 to 81 atoms): 164 to 189 s each on 16 vCPUs (AMD EPYC).", "optB88-vdW single point on a slab in our DFT code, with a search for lower electronic states, 2 runs (76 to 81 atoms): 70 to 110 s each on 16 vCPUs (AMD EPYC, Intel Xeon).", "RPBE single point on a slab in our DFT code, with a search for lower electronic states, 2 runs (76 to 81 atoms): 89 to 121 s each on 16 vCPUs (Intel Xeon).", "rev-vdW-DF2 force constants of an adsorbate by finite differences in our DFT code (81 atoms): 412 s on 16 vCPUs (AMD EPYC)."]}